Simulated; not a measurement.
{"formula": "Gd3OsO7", "space_group": "Amm2", "property": "lattice thermal conductivity", "of": {"temperature_K": 600}, "method": {"name": "the phonons' Boltzmann equation with three-phonon, four-phonon and isotope scattering but none by spins, and wave-like tunnelling between branches, on forces from r²SCAN", "program": "The DFT code, phono3py 4.13 and FourPhonon 1.3, with our own scripts for the force constants", "known_error": "In our tests near 300 K, some in PBEsol, crystals that were too anharmonic for this method or had imaginary modes came out at 0.3 to 4 times the measured value."}, "notes": ["The crystal is taken as perfectly ordered, and any mixing of its elements on one kind of site, as in a solid solution, would usually lower the conductivity, and greatly if their masses differ widely.", "An element's sites are numbered in the order in which the structure lists them.", "Wavevectors q are in the reciprocal axes of the conventional cell.", "The values leave out spin–orbit coupling.", "The remaining notes are on the crystal's structure and ground state.", "With spin–orbit coupling a gap in r²SCAN is usually too narrow, so it needn't be nearer the real one than the gap without.", "The magnetic orders were compared without spin–orbit coupling, which is strong on Os, and can change which is lowest.", "r²SCAN can choose the wrong magnetic order, or give one to a crystal that really has none."], "caution": "Some of these results are doubtful; see the notes after them.", "structure": {"cell": {"a": 7.419, "b": 10.627, "c": 7.418}, "sites": [["Gd", "4c", 0.2484, 0, 0], ["Gd", "4d", 0, 0.2243, 0.3165], ["Gd", "4e", 0.5, 0.2307, 0.7282], ["Os", "4c", 0.251, 0, 0.525], ["O", "2a", 0, 0, 0.4508], ["O", "2b", 0.5, 0, 0.6043], ["O", "4d", 0, 0.1337, 0.0443], ["O", "4e", 0.5, 0.132, 0.9978], ["O", "8f", 0.2148, 0.126, 0.718], ["O", "8f", 0.2869, 0.1283, 0.3416]], "relaxed_in": "r²SCAN", "starting_structure": "a calculated one from the Materials Project"}, "values": {"conductivity_W_per_m_K": null}, "ground_state": {"method": "r²SCAN", "program": "dft", "energy_above_hull_meV_per_atom": 0, "magnetic_order": "ferrimagnetic", "kind_of_order_is_decided_in_this_method": false}, "notes_on_the_results": {"notes": ["The conductivity isn't settled, since at 600 K the calculated widths of its phonons are on average 19.7% of their frequencies, counting none as over 100%, and we trust this perturbation theory only up to 8%. Without four-phonon scattering, whose calculated rates are unsure once they are so high, the mean width would be 12.6%. The fitted force constants give no imaginary phonon.", "The solution itself came to 1.13 W/(m K), as a mean over directions. That and the figures below may be far off, and count as no values. In our tests, crystals that were too anharmonic mostly came out at 0.4 to 0.9 times their measured conductivities, but CuI at 4 times. The force constants were fitted to the forces in 70 randomly displaced supercells, with Born charges found by perturbation theory with PBEsol+U, on the crystal as relaxed in that, with a U of 2.5 eV on Os.", "By direction, the solution came to 1.44 W/(m K) along a, 0.99 along b and 0.97 along c.", "The forces are those of the ferrimagnetic state that was calculated, at 0 K. Its spins then have less symmetry than the crystal, so the fit averages the force constants over their domains, and misses the harmonic forces by 0.4%. Heat that the spins carry is left out, and so is their scattering of phonons. That scattering would lower the lattice's part, above all where the spins are disordered. In our test at 300 K, MnF₂, MnO and MnTe, and NiO and Fe₂O₃ with a U, came out at 0.7 to 1.4 times their measured conductivities, but Cr₂O₃ at 3.4 times.", "The heat capacity is 2.93 MJ/(m³ K). In displacements as large as classical thermal motion's, the cubic forces are 21% of the harmonic ones. The strongest bonds set that figure, which says little of a loosely held atom. Over all the modes, most of which carry little heat, the phonons' widths are on average 19.7% of their frequencies, and would be 12.6% without four-phonon scattering. Four-phonon collisions make 31% of the scattering of those that carry the heat.", "Half of the heat is carried by phonons below 177 cm⁻¹, and nine tenths below 741, in a spectrum that reaches 835. Half is carried by free paths of over 0.71 nm, in modes that hold 3.6% of the heat capacity. Half is carried by phonons that are faster than 2.4 km/s, and half by those that live longer than 0.28 ps. These medians follow whichever modes still carry the heat, so more scattering can raise them.", "By frequency, in steps of 100 cm⁻¹ from zero, the shares of the heat are 35, 23, 8, 6, 5, 6, 5 and 9%, with 2% above 800. By branch, counted from the lowest at each wavevector, the first 6 carry 7, 17, 4, 2, 2 and 1%, and the other 60 together 67%.", "These are the 8 modes with the largest shares of the heat on this mesh of 250 wavevectors, each with its number of equivalent wavevectors, its frequency, speed and lifetime, and their joint share: branch 2 at q = (1/5, 0, 0), ×2, 29 cm⁻¹, 3.2 km/s, 7.9 ps, 5.1%; branch 2 at q = (0, 1/5, 0), ×2, 21 cm⁻¹, 3.3 km/s, 10 ps, 4.1%; branch 2 at q = (0, 1/5, 1/5), ×4, 31 cm⁻¹, 2.8 km/s, 3.1 ps, 2.3%; branch 2 at q = (0, 0, 1/5), ×2, 26 cm⁻¹, 2.6 km/s, 4.7 ps, 1.9%; branch 1 at q = (1/5, 0, 0), ×2, 25 cm⁻¹, 2.5 km/s, 4.8 ps, 1.9%; branch 1 at q = (0, 1/5, 0), ×2, 19 cm⁻¹, 2.9 km/s, 5.9 ps, 1.9%; branch 2 at q = (1/5, 1/5, 0), ×4, 33 cm⁻¹, 2.8 km/s, 2.0 ps, 1.5%; branch 1 at q = (0, 0, 1/5), ×2, 24 cm⁻¹, 2.6 km/s, 3.1 ps, 1.4%. The modes nearest Γ also stand for the longer waves that the mesh misses, so their shares, and those of the lowest frequencies, depend on the mesh. The four-phonon rates are sampled at random, so the lifetime and share of a mode that is scattered mostly that way can be far off.", "It would be 28% higher without four-phonon scattering, the same with one isotope of each element, and the same by relaxation times, which treat every collision as resisting the flow. Tunnelling between modes gives 66% of it, or 0.75 W/(m K), which is left out of the shares of the heat above. Our own correction for the longest sound waves, which phono3py's mesh samples poorly, gives 3% of the conductivity. In grains of 100 nm, whose walls scatter every phonon, it is 1.12 W/(m K), or 99% as much. That includes 0.75 W/(m K) of tunnelling, which was calculated again with the walls' scattering added to the modes' widths. Of the heat in those grains, tunnelling aside, half is carried below 193 cm⁻¹ and nine tenths below 742, and the lowest three branches carry 25%. With tunnelling, the conductivity within such a grain is 1.42 W/(m K) along a, 0.97 along b and 0.96 along c. Tunnelling isn't calculated again for the mean values without four-phonon scattering and with one isotope of each element, but is held at 0.75 W/(m K).", "By the fitted force constants, the lowest optical mode at Γ is 51 cm⁻¹, moving the atoms mostly along c, with 96% of its kinetic energy on Gd (96% on Gd1); and the lowest mode of the waves that double the cell, at q = (1/2, 1/2, 1/2), is 27 cm⁻¹, moving the atoms mostly along c, with 68% of its kinetic energy on Gd (55% on Gd1), 17% on Os and 15% on O. Under 40 cm⁻¹ the fit can be off by tens of cm⁻¹, and can hide a weak instability. A mode can be low because its atoms are heavy, so these shares needn't show which atom is held most loosely.", "At 600 K its phonons are strongly damped. Heat then also shifts their frequencies, which is left out, and can change the value by a third or more.", "A separate calculation of its harmonic spectrum, by frozen waves, found no imaginary mode at its own wavevectors.", "The remaining notes are on the crystal's structure and ground state.", "The crystal's relaxation began in space group Cmcm with 22 atoms in the primitive cell, and didn't keep that symmetry.", "The magnetic order is undecided, since the lowest states are too close to rank with confidence.", "Without a U, the gap in r²SCAN of a compound with moments on an open d shell can be several times too narrow."]}, "run_times": {"this_property": ["Drawing of randomly displaced supercells: 2 s on 4 vCPUs (AMD EPYC).", "r²SCAN single point, 74 runs (spin-polarised): from 30 s (66 atoms, 2×2×2 k-mesh) to 3.9 min (110 atoms, 18 k-points) on 16 vCPUs (AMD EPYC), summing to 95 min.", "PBEsol+U single point (22 atoms, 36 k-points, spin-polarised): 35 s on 4 vCPUs (AMD EPYC).", "PBEsol+U single point (22 atoms, 144 k-points, spin-polarised): 41 s on 16 vCPUs (AMD EPYC).", "PBEsol+U relaxation (22 atoms, 36 k-points, spin-polarised, 8 steps): 42 s on 16 vCPUs (AMD EPYC).", "PBEsol+U single point with band energies, 2 runs (22 atoms, 144 k-points, spin-polarised): 62 s (bands at 67 k-points) and 1.8 min (bands at 162 k-points) on 16 vCPUs (AMD EPYC).", "PBEsol+U DFPT permittivity and Born charges with their ground state (22 atoms, 90 k-points, further k-points of its own for the field's response, spin-polarised): 7.2 min on 16 vCPUs (AMD EPYC).", "phono3py and FourPhonon, phonon Boltzmann transport with three-phonon scattering and randomly sampled four-phonon processes, after a fit of force constants to given forces (22 atoms, 250 three-phonon q-points): 8.1 min on 16 vCPUs (AMD EPYC).", "Together these used 31 vCPU-hours."]}}